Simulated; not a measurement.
{"series": "H in place of O in the middle of the oxide, for amorphous HfO₂ between electrodes, by the electrode", "what_changes": "the electrode", "about": "These values are gathered from the members' own records, and the series may have further members that aren't given here. A pair of members is compared in the methods that have both. The methods disagree on it if two put it in opposite orders, each by more than any stated margin, and it's otherwise too close to tell if one is within that margin. Signs are counted likewise. A percentage is null where the mean size is within the margin. Agreement between methods doesn't show that they're right.", "quantities": [{"quantity": "the formation energy at the electrode's Fermi level, with atoms from their elements, in eV", "methods_and_checks": ["Plane-wave PAW DFT, with waves that fade out about a cutoff of 510 eV and end at 561, a shifted 2×2×1 k-mesh and 0.2 eV of Gaussian smearing, extrapolated to none. The meta-GGA r²SCAN relaxed all the atoms, and so did the screened hybrid HSE06 for a defect that was put over 3.5 Å into the oxide. The other values, with the meta-GGA LAK's and the GGA PBEsol's, are single points on r²SCAN's structures. Each functional's last run had a search for lower electronic states, and a free spin unless a note says otherwise. A hybrid gives the oxide the widest gap of these, and is the least suited to the metal. Against 10 measured barriers for electrons, in stacks with stoichiometric interfaces, HSE06 was 1.34 eV off on average (42% of their size), mostly too low. That failed our check, as it did no better between like cases than predicting no change. Against 8 measured barriers for electrons, in stacks with oxidised interfaces, HSE06 was 0.80 eV off on average (25% of their size), mostly too low. That failed our check, as it did no better between like cases than predicting no change. A defect's shift of the barrier had the measured sign in 9 of 9 cases in HSE06, as a median over sites, though 7 of those medians were under 0.1 eV. No formation energy or size of a shift was checked. The members also differ in their sites' own bonding. Each stack has its own density, of 6 to 11 × 10¹³ defects per cm², and no energy is corrected to a lone defect."], "members": [{"member": "Ru(0001), 9.0 Å from the electrode's outer plane at interface 1, in the amorphous HfO₂, where O199 had three Hf", "note": "Its charge state is +3 in HSE06 and r²SCAN and +1 in LAK. In r²SCAN O143 and O113 have moved in a chain, so in effect one O has left its site, 4.7 Å from the electrode's outer plane at interface 1, in the amorphous HfO₂, for a place 4.8 Å away and 8.9 Å from the electrode's outer plane at interface 1, in the amorphous HfO₂. So the values are of the defect together with that rearrangement. The values in LAK are of another structure than r²SCAN's lowest, which doesn't have the same rearrangement. In HSE06 and r²SCAN the bonding also changed over 5 Å from the defect (Hf126–O187, Ru71–O183, O105–Hf126 and Hf144–O147), which is particular to this model, and the bands' shifts include that dipole. In LAK charge +3 is only 0.11 eV higher, and may well be the lower for a lone defect. In r²SCAN charge +1 is only 0.02 eV higher. By a continuum model that is good to about a factor of two, with a charge of +3 its periodic copies raise the formation energy by roughly 0.6 eV, against a lone defect's between the same electrodes. With a free spin HSE06 makes a false magnet of this electrode (0.26 μB on its average atom), so its values here have no spin. ", "HSE06": 2.83, "LAK": 3.52, "r²SCAN": 3.47}, {"member": "TiN(001) with 5.2 more O per nm², 9.5 Å from the electrode's outer plane at interface 1, in the amorphous HfO₂, where O158 had four Hf", "note": "Its charge state is +1 in HSE06, LAK and r²SCAN. In HSE06 and r²SCAN the bonding also changed over 5 Å from the defect (Hf168–O259 and Ti21–O297), which is particular to this model, and the bands' shifts include that dipole. In r²SCAN this glass's bands lie about 0.3 eV higher in its middle than near its faces, which a charged defect feels, and which the given edges average out. ", "HSE06": 4.11, "LAK": 4.24, "r²SCAN": 4.29}, {"member": "TiN(001), 8.3 Å from the electrode's outer plane at interface 1, in the amorphous HfO₂, where O250 had three Hf", "note": "Its charge state is +1 in HSE06, LAK and r²SCAN. In HSE06 and r²SCAN the bonding also changed over 5 Å from the defect (O145–Hf190 and Hf156–O179), which is particular to this model, and the bands' shifts include that dipole. ", "HSE06": 5.24, "LAK": 5.45, "r²SCAN": 5.4}], "agreement": {"margin": 0.05, "all methods": {"on_each_member's_sign": {"agree": 3, "disagree": 0}, "on_each_pair's_order": {"agree": 3, "disagree": 0}}, "LAK against HSE06": {"on_each_member's_sign": {"agree": 3, "disagree": 0}, "on_each_pair's_order": {"agree": 3, "disagree": 0}, "mean_difference": 0.343, "mean_absolute_difference_as_percent_of_the_mean_size": 8.5, "mean_absolute_difference_in_changes_between_members_as_percent_of_their_mean_size": 23.2}, "r²SCAN against HSE06": {"on_each_member's_sign": {"agree": 3, "disagree": 0}, "on_each_pair's_order": {"agree": 3, "disagree": 0}, "mean_difference": 0.327, "mean_absolute_difference_as_percent_of_the_mean_size": 8.0, "mean_absolute_difference_in_changes_between_members_as_percent_of_their_mean_size": 19.9}}}]}